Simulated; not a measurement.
{"formula": "Ag2VO2(AsO4)", "space_group": "P-1", "property": "point defect", "of": {"defect": "Ag vacancy", "site": ["Ag", "2i", 0.1098, 0.3851, 0.2106]}, "method": {"name": "HSE06 supercell at one k-point, with the atoms held where r²SCAN left them after a search in PBEsol, and corrected for its size", "program": "VASP 6.6.1, with our DFT code for the band gap and the permittivities, and pydefect 0.10.1 for the correction", "known_error": "This sort of defect wasn't checked systematically, but donors' levels deeper than 0.1 eV were 0.3 eV from measured ones on average, and anion vacancies' 0.5 eV; it binds localised holes less deeply than our study in r²SCAN, by up to 2 eV in the widest gaps."}, "notes": ["Charges from +1 to −1 were calculated, in a supercell of 100 atoms whose images lie 9.8 Å apart. There, at one mean-value k-point, away from Γ, VASP relaxed eleven defect structures with PBEsol, and then, with r²SCAN, the best at each charge that the defect held. A relaxation stops, often at its first step in the second functional, once it is predicted to gain under 4 meV more in the first or 8 meV in the second, and that gain is counted. One that runs out of steps may have up to 50 meV left. The size correction (after Kumagai and Oba) uses a static permittivity of 9 to 27 by axis. Of two sites it is on the one that is lowest at a charge of −1, by 0.02 eV in PBEsol. Its other charges were started only there, and on another site its levels may differ.", "In such a compound of V, HSE06's gap may be too wide as well as too narrow, and the levels' depths err with it.", "The remaining notes are on the crystal's structure and ground state.", "r²SCAN puts Cu's and Ag's filled d levels too high, so such a compound's gap is typically 0.8 to 1.5 eV too narrow, and can close."], "caution": "Some of these results are doubtful; see the notes after them.", "values": {"host_band_gap_eV": 2.91, "stable_charges": [0, -1], "further_charges_may_be_stable": true, "transition_levels": [{"charges": "0/-1", "above_valence_band_eV": 0.57, "below_conduction_band_eV": 2.33}]}, "structure": {"cell": {"a": 6.424, "b": 6.376, "c": 7.098, "alpha": 92.69, "beta": 115.85, "gamma": 89.47}, "sites": [["Ag", "2i", 0.1098, 0.3851, 0.2106], ["Ag", "2i", 0.3136, 0.5956, 0.6514], ["V", "2i", 0.1196, 0.08, 0.7296], ["As", "2i", 0.3461, 0.8504, 0.1906], ["O", "2i", 0.0022, 0.7952, 0.4999], ["O", "2i", 0.1653, 0.9966, 0.2579], ["O", "2i", 0.2103, 0.2685, 0.9083], ["O", "2i", 0.2259, 0.8114, 0.926], ["O", "2i", 0.3963, 0.6191, 0.3075], ["O", "2i", 0.4075, 0.0053, 0.7201]], "relaxed_in": "r²SCAN", "starting_structure": "a calculated one from the Materials Project"}, "ground_state": {"method": "r²SCAN", "program": "our DFT code", "energy_above_hull_meV_per_atom": 1, "magnetic_order": "none"}, "notes_on_the_results": {"notes": ["VASP then ran HSE06 on two of the defect's structures and on the perfect cell, with the atoms held. Those are the states that were stable in r²SCAN or might become so, and the hybrid hasn't tested any other charge. The valence-band top is the perfect cell's highest level, moved by r²SCAN's step from its k-point to the true top, and the gap of 2.9 eV is HSE06's by our DFT code.", "As the Fermi level rises through the gap, the defect's charge goes from 0 to −1. (0/−1) lies 0.57 eV above the valence-band top and 2.33 eV below the conduction-band bottom. No positive state was found to be stable in the gap (but no starting structure put a second hole into the first one's distortion).", "Counting from the valence-band top, the study from r²SCAN's energies, in the same gap, has (0/−1) at 0.85 eV. That study's energy at a charge of 0 isn't plain r²SCAN's, whose self-interaction tends to spread a carrier. The trapped hole's energy is taken from its orbital, as calculated in the same structure without that carrier.", "At a charge of −1, its 4 nearest O (at first 2.22 to 2.57 Å away) move by under 0.05 Å on average. At a charge of 0, with one unpaired electron and 44% of the atoms' spin on one Ag, its 4 nearest O (at first 2.22 to 2.57 Å away) move by under 0.05 Å on average.", "At a charge of 0, HSE06 leaves a force of 0.7 eV/Å, net of any in the perfect cell, on an atom, so that state might gain up to some tenths of an eV by relaxing. With self-interaction taken out, the study in r²SCAN traps a hole 0.85 eV from the valence-band top, at a charge of 0. Methods can differ by half an eV or more on such a carrier, even on one structure.", "The remaining notes are on the crystal's structure and ground state.", "The crystal's relaxation moved far from the starting structure."]}, "run_times": {"this_property": ["Our DFT code, r²SCAN single point (20 atoms, 36 k-points): 11 s on 4 vCPUs (AMD EPYC).", "Our DFT code, HSE06 single point with band energies (20 atoms, 36 k-points, bands at 8 k-points): 3.4 min on 16 vCPUs (AMD EPYC).", "Our DFT code, r²SCAN single point with band energies (20 atoms, 72 k-points, bands at 4 k-points): 10 s on 16 vCPUs (AMD EPYC).", "Our DFT code, r²SCAN DFPT Γ-point phonons, permittivity and Born charges with their ground state (20 atoms, 72 k-points, further k-points of its own for the field's response): 2.2 min on 16 vCPUs (AMD EPYC).", "Our DFT code, r²SCAN DFPT Γ-point phonons with their ground state (20 atoms, 240 k-points): 4.2 min on 16 vCPUs (AMD EPYC).", "pydefect, finite-size charge corrections, 18 runs: 2 to 5 s each on 4 vCPUs (AMD EPYC), summing to 50 s.", "Its runs, timed or not, include those on the perfect crystal, and the semilocal search for the defect's structures."]}}